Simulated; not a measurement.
{"formula": "GdB6", "space_group": "Pm-3m", "property": "relaxed structure and ground state", "method": {"name": "LAK", "program": "VASP 6.6.1", "in_general": "The crystal is relaxed with density functional theory in VASP, a plane-wave PAW code, using LAK, a meta-GGA functional, with spin. DFT starts from a learned potential's guess (PET-MAD or PET-OMat) where that lies near the starting structure, and from the starting structure too where the guess goes far. A few collinear magnetic orders are tried wherever a moment survives, and the relaxation keeps the starting symmetry unless such an order lowers it. All this is at 0 K, for perfectly ordered crystals, without zero-point energy, spin–orbit coupling, a Hubbard U or long-range dispersion forces. VASP gives the energies, forces and stresses, and our own optimiser moves the atoms and the cell, with the stress corrected for the finite cutoff."}, "structure": {"cell": {"a": 4.112}, "sites": [["Gd", "1a", 0, 0, 0], ["B", "6f", 0.1992, 0.5, 0.5]], "relaxed_in": "LAK", "starting_structure": "a measured one from the Crystallography Open Database", "before_relaxation": {"space_group": "Pm-3m", "cell": {"a": 4.112}, "sites": [["Gd", "1a", 0, 0, 0], ["B", "6f", 0.207, 0.5, 0.5]]}}, "values": {"volume_Å3_per_atom": 9.94, "density_g_per_cm3": 5.3, "formation_energy_eV_per_atom": -0.45, "band_gap_eV": 0.0, "magnetic_order": "antiferromagnetic", "net_spin_moment_μB_per_formula_unit": 0.0, "largest_atomic_spin_moment_μB": 7.0}, "measured": ["Measured at an unlisted temperature: a = 4.112 Å (Comptes Rendus Hebdomadaires des Seances de l'Academie des Sciences 234, 2621, 1952; COD 1009053). The relaxed volume is the same. In the measured cell, the relaxed fractional coordinates put every atom within 0.04 Å of its measured place."], "notes_on_the_results": {"notes": ["Relaxed GdB₆: space group Pm-3m, 7 atoms in the primitive cell, 9.94 Å³ per atom, 5.30 g/cm³", "Neighbours: Gd has 24 B at 3.02 Å. B has 5 B (1 at 1.64 and 4 at 1.75 Å) and 4 Gd at 3.02 Å.", "Formation energy: −0.450 eV per atom, from ferromagnetic hcp Gd (space group P6_3/mmc) and α-rhombohedral B (space group R-3m).", "Magnetism: antiferromagnetic, with no net moment. Spins are opposed in 2/3 of the Gd–Gd pairs at 4.11 Å and in 2/3 at 5.82 Å. The spins form alternating (110) layers, 2.9 Å apart. The moments within atomic spheres, whose radii are about 0.4 of each atom's shortest bond and so grow with it, are Gd ±7.00 μB.", "This is the lowest state found from four collinear starts. On the structure relaxed from parallel spins, rougher runs with fewer k-points give the states these energies in meV per Gd, by the share of Gd–Gd pairs that are opposed: this order (2/3 at 4.11 Å), −11.3; all at 4.11 Å, −0.7; 1/3 at 4.11 Å, −0.2; parallel, 0. With the full k-points, and relaxed only where that promised a gain, this state lies 8.9 meV per Gd below parallel spins. This order promised next to none, so its structure is the one to which the parallel start relaxed.", "Band gap (LAK): none, so it is a metal. The density of states at the Fermi level, averaged over about 0.1 eV, is 0.13 per eV per atom."]}, "run_times": {"this_calculation": ["VASP, LAK single point, 8 runs (spin-polarised): from 89 s (7 atoms, 432 k-points, light settings) to 4.2 min (7 atoms, 686 k-points) on 4 vCPUs, summing to 25 min.", "VASP, LAK single point (14 atoms, 432 k-points, spin-polarised): 9.5 min on 16 vCPUs (Intel Xeon).", "The learned potential PET-OMat, finite-difference Hessian to precondition DFT's relaxation (7 atoms): 7 s on 4 vCPUs (AMD EPYC).", "VASP, LAK relaxation (7 atoms, 250 k-points, spin-polarised, 3 steps): 3.1 min on 4 vCPUs (Intel Xeon).", "VASP, LAK single point with band energies (14 atoms, 432 k-points, bands at 108 k-points, spin-polarised): 9.3 min on 16 vCPUs (AMD EPYC).", "Together these used 6.9 vCPU-hours."]}}